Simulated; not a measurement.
{"formula": "CrNi2Ir", "space_group": "I-4m2", "property": "Mössbauer parameters", "of": {"nucleus": "193Ir"}, "method": {"name": "r²SCAN", "program": "dft", "known_error": "These runs use the DFT code's usual PAW data, as the ground state did."}, "notes": ["The hyperfine field rests on the calculated magnetic order, leaves out its orbital and dipolar parts, which can be as large, and isn't given as a value. It has hardly been tested at this nucleus, and may be several times off.", "Spin–orbit coupling is left out, which can move the gradients at and beside Ir. In our tests it moved some heavy elements' by next to nothing, and Bi's in Bi₂Se₃ by over half.", "The gradients are those of the magnetic state, whose order, uneven filling of the orbitals or slight distortion can give a site a gradient or an asymmetry that the structure's symmetry forbids.", "The remaining notes are on the crystal's structure and ground state.", "r²SCAN puts the magnetic metals Cr, Fe and Co too low in energy beside many of their compounds, so one that has been made can seem unstable, most of all where that element is among its competing phases.", "r²SCAN can give a metal moments that are too large, or that the real one lacks, and can choose the wrong order."], "structure": {"cell": {"a": 3.621, "c": 7.285}, "sites": [["Cr", "2a", 0, 0, 0], ["Ni", "2b", 0, 0, 0.5], ["Ni", "2c", 0, 0.5, 0.25], ["Ir", "2d", 0, 0.5, 0.75]], "relaxed_in": "r²SCAN", "starting_structure": "a calculated one from the Alexandria database"}, "values": {"sites": {"Ir": {"isomer_shift_mm_per_s": 1.28, "quadrupole_splitting_mm_per_s": 0.11, "Vzz_1e21_V_per_m2": 0.73, "asymmetry": 0.29, "Vzz_axis": "at right angles to c (towards a neighbouring Ni)", "contact_hyperfine_field_T": null}}}, "ground_state": {"method": "r²SCAN", "program": "dft", "energy_above_hull_meV_per_atom": 42, "magnetic_order": "antiferromagnetic"}, "notes_on_the_results": {"notes": ["The parameters are for atoms at rest. Velocities are for the γ ray of 73 keV. The splitting has the sign of eQVzz, for the ground level's tabulated quadrupole moment Q of +751 mb (Stone, IAEA, INDC(NDS)-0833, 2021).", "At Ir the calculation gives a contact hyperfine field of zero.", "By Löwdin's projections in the DFT code, Ir's d orbitals hold 8.02 electrons, and dxy + dx²−y² − (dxz + dyz)/2 − dz² is −0.02, with z along the axis of Vzz. These counts move charge from anions to cations, so they compare only between sites with like neighbours, and to about 0.03 electron. A positive imbalance makes Vzz more positive, but uneven p orbitals, which aren't counted, often outweigh it.", "The isomer shift is against Ir metal, from the density at the nucleus by a straight line that is fitted to the measured shifts of 7 sites. So few sites make the known error itself unsure, and five of them are complex ions, which we calculated in salts of our own choice."]}, "run_times": {"this_property": ["r²SCAN single point with electric field gradients (8 atoms, 4,212 k-points, spin-polarised): 3.2 min on 16 vCPUs (Intel Xeon).", "r²SCAN single point with electric field gradients on a coarser k-mesh as a check (8 atoms, 1,960 k-points, spin-polarised): 80 s on 16 vCPUs (Intel Xeon).", "r²SCAN single point (8 atoms, 960 k-points, spin-polarised): 48 s on 16 vCPUs (AMD EPYC).", "Together these used 86 vCPU-minutes."]}}